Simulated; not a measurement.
{"formula": "TiCr2", "space_group": "P6_3/mmc", "property": "relaxed structure and ground state", "method": {"name": "vdW-DF2", "program": "VASP 6.6.1", "in_general": "The crystal is relaxed with density functional theory in VASP, a plane-wave PAW code, using vdW-DF2, a nonlocal van der Waals functional, with spin. DFT starts from a learned potential's guess (PET-MAD or PET-OMat) where that lies near the starting structure, and from the starting structure too where the guess goes far. A few collinear magnetic orders are tried wherever a moment survives, and the relaxation keeps the starting symmetry unless such an order lowers it. All this is at 0 K, for perfectly ordered crystals, without zero-point energy, spin–orbit coupling or a Hubbard U. VASP gives the energies, forces and stresses, and our own optimiser moves the atoms and the cell, with the stress corrected for the finite cutoff."}, "structure": {"cell": {"a": 4.958, "c": 7.932}, "sites": [["Ti", "4f", "1/3", "2/3", 0.0606], ["Cr", "2a", 0, 0, 0], ["Cr", "6h", 0.8297, 0.6594, 0.25]], "relaxed_in": "vdW-DF2", "starting_structure": "a measured one from the Crystallography Open Database", "before_relaxation": {"space_group": "P6_3/mmc", "cell": {"a": 4.932, "c": 8.005}, "sites": [["Ti", "4f", "1/3", "2/3", 0.0625], ["Cr", "2a", 0, 0, 0], ["Cr", "6h", 0.833, 0.666, 0.25]]}}, "values": {"volume_Å3_per_atom": 14.07, "density_g_per_cm3": 5.97, "formation_energy_eV_per_atom": -0.079, "band_gap_eV": 0.0, "magnetic_order": "none"}, "measured": ["Measured at an unlisted temperature: a = 4.932 Å and c = 8.005 Å (Dopovidi Akademii Nauk Ukrains'koi RSR, Seriya A: Fiziko-Tekhnichni ta Matematichni Nauki, page 837, 1970; COD 1525361). The relaxed volume is 0.1% larger. In the measured cell, the relaxed fractional coordinates put every atom within 0.03 Å of its measured place."], "notes_on_the_results": {"notes": ["Relaxed TiCr₂: space group P6_3/mmc, 12 atoms in the primitive cell, 14.07 Å³ per atom, 5.97 g/cm³", "Neighbours: Ti has 12 Cr (3 at 2.83 and 9 at 2.90 Å) and 4 Ti (1 at 3.01 and 3 at 3.02 Å). Cr1 has 6 Cr at 2.46 Å and 6 Ti at 2.90 Å [icosahedron]. Cr2 has 6 Cr (2 at 2.42, 2 at 2.46 and 2 at 2.53 Å) and 6 Ti (2 at 2.83 and 4 at 2.90 Å) [icosahedron].", "Formation energy: −0.079 eV per atom, from hcp Ti (space group P6_3/mmc) and antiferromagnetic bcc Cr (space group Im-3m).", "Magnetism: no moments. No lower state came from starting with parallel or opposed spins.", "Band gap (vdW-DF2): none, so it is a metal. The density of states at the Fermi level, averaged over about 0.1 eV, is 0.66 per eV per atom."]}, "run_times": {"this_calculation": ["VASP, vdW-DF2 single point, 14 runs (12 atoms): from 97 s (196 k-points, light settings) to 8.6 min (144 k-points, spin-polarised, light settings) on 16 vCPUs, summing to 63 min.", "VASP, vdW-DF2 single point, 5 runs (24 atoms, spin-polarised, light settings): from 16 min (96 k-points) to 30 min (72 k-points) on 32 vCPUs (AMD EPYC), summing to 1.7 h.", "The learned potential PET-OMat, finite-difference Hessian to precondition DFT's relaxation (12 atoms): 11 s on 4 vCPUs (AMD EPYC).", "VASP, vdW-DF2 relaxation (12 atoms, 144 k-points, 4 steps): 7.7 min on 16 vCPUs (AMD EPYC).", "VASP, vdW-DF2 single point with band energies (12 atoms, 320 k-points, bands at 88 k-points): 7.0 min on 16 vCPUs (AMD EPYC).", "Together these used 75 vCPU-hours."]}}